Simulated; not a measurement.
{"formula": "Ta4Co2N", "space_group": "Fd-3m", "property": "electric field gradients and quadrupole couplings", "method": {"name": "r²SCAN", "program": "dft", "known_error": "In our tests on 74 crystals, none a known magnet or with a U, 83 quadrupole couplings lay typically 10% from the measured ones, but small ones can be far off, and in four salts with nearly degenerate d orbitals Fe's Mössbauer splittings were mostly 1.6 to 3 times too large."}, "notes": ["The gradients are for atoms at rest. Vzz is the tensor's principal value of largest size. A coupling is the size of eQVzz/h, for the isotope's tabulated quadrupole moment Q (Stone, IAEA, INDC(NDS)-0833, 2021). A site's number counts its element's sites in the structure's order.", "Spin–orbit coupling is left out, which can move the gradients at and beside Ta. In our tests it moved some heavy elements' by next to nothing, and Bi's in Bi₂Se₃ by over half.", "The gradients are those of the magnetic state, whose order, uneven filling of the orbitals or slight distortion can give a site a gradient or an asymmetry that the structure's symmetry forbids. Where it makes a site's atoms differ, the largest is given. An NQR line leaves out the hyperfine field of that order, which would split it.", "The remaining notes are on the crystal's structure and ground state.", "r²SCAN can give a metal moments that are too large, or that the real one lacks, and can choose the wrong order."], "caution": "Some of these results are doubtful; see the notes after them.", "values": {"sites": {"Ta1": {"Vzz_1e21_V_per_m2": 0.39, "asymmetry": 0.0, "isotope": "181Ta", "quadrupole_coupling_size_MHz": 29.9, "highest_NQR_line_MHz": 6.41}, "Ta2": {"Vzz_1e21_V_per_m2": 7.56, "asymmetry": 0.65, "isotope": "181Ta", "quadrupole_coupling_size_MHz": 580, "highest_NQR_line_MHz": 119}, "Co": {"Vzz_1e21_V_per_m2": 2.67, "asymmetry": 0.0, "Vzz_axis": "along ⟨111⟩", "isotope": "59Co", "quadrupole_coupling_size_MHz": 27.1, "highest_NQR_line_MHz": 5.82}, "N": {"Vzz_1e21_V_per_m2": -0.06, "asymmetry": 0.0, "isotope": "14N", "quadrupole_coupling_size_MHz": 0.032, "highest_NQR_line_MHz": 0.024}}}, "structure": {"origin_choice": 2, "cell": {"a": 11.552}, "sites": [["Ta", "16c", 0, 0, 0], ["Ta", "48f", 0.4376, 0.125, 0.125], ["Co", "32e", 0.208, 0.208, 0.208], ["N", "16d", 0.5, 0.5, 0.5]], "relaxed_in": "r²SCAN", "starting_structure": "a calculated one from the Materials Project"}, "ground_state": {"method": "r²SCAN", "program": "dft", "energy_above_hull_meV_per_atom": 0, "magnetic_order": "ferromagnetic"}, "notes_on_the_results": {"notes": ["Among the atoms of Co, Vzz lies along 4 different directions.", "By Löwdin's projections, Co's d orbitals hold 7.77 electrons, and dxy + dx²−y² − (dxz + dyz)/2 − dz² is +0.10, with z along the axis of Vzz. These counts move charge from anions to cations, so they compare only between sites with like neighbours, and to about 0.03 electron. A positive imbalance makes Vzz more positive, but uneven p orbitals, which aren't counted, often outweigh it.", "At Ta1, Ta2 and N, a coarser mesh of k-points may change the gradient by up to a quarter, or by 0.04 × 10²¹ V/m² where it is small."]}, "run_times": {"this_property": ["r²SCAN single point with electric field gradients, 2 runs (28 atoms, spin-polarised): 34 s (5×5×5 k-mesh) and 47 s (7×7×7 k-mesh) on 16 vCPUs (AMD EPYC).", "r²SCAN single point (28 atoms, 6×6×6 k-mesh, spin-polarised): 64 s on 16 vCPUs (AMD EPYC).", "Together these used 39 vCPU-minutes."]}}